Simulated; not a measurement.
{"formula": "Pd4GeP", "space_group": "Pnma", "property": "plasma frequency and Fermi velocity", "method": {"name": "r²SCAN", "program": "The DFT code and BoltzTraP2 26.3.1", "known_error": "In our tests on 28 metals, its plasma frequencies missed the measured ones by 13% in the median and were mostly too high, most of all in the magnets Fe and FeSn, at 1.7 and 2.6 times the measured."}, "notes": ["BoltzTraP2 interpolated the bands from 720 irreducible k-points. The sums over the Fermi surface are at 300 K, without spin–orbit coupling. The plasma frequency is Drude's, unscreened. All electrons are taken to have one mean free path λ, which isn't calculated. Correlations that make electrons heavier are left out."], "values": {"plasma_frequency_eV": 3.49, "rms_fermi_velocity_1e5_m_per_s": 4.96, "resistivity_times_mean_free_path_1e-16_ohm_m2": 21.6, "lowest_plasma_frequency_eV": 3.15, "highest_plasma_frequency_eV": 3.84, "resistivity_times_mean_free_path_along_best_axis_1e-16_ohm_m2": 17.5, "resistivity_times_mean_free_path_along_worst_axis_1e-16_ohm_m2": 26.9}, "structure": {"cell": {"a": 6.563, "b": 3.385, "c": 15.816}, "sites": [["Pd", "4c", 0.0173, 0.25, 0.2138], ["Pd", "4c", 0.0439, 0.25, 0.9323], ["Pd", "4c", 0.1051, 0.25, 0.4412], ["Pd", "4c", 0.1552, 0.25, 0.6564], ["Ge", "4c", 0.2846, 0.25, 0.8101], ["P", "4c", 0.2392, 0.25, 0.0584]], "relaxed_in": "r²SCAN", "starting_structure": "a calculated one from the Alexandria database"}, "ground_state": {"method": "r²SCAN", "program": "dft", "energy_above_hull_meV_per_atom": 29, "magnetic_order": "none"}, "notes_on_the_results": {"notes": ["The plasma frequency is 3.84 eV along a, 3.45 along c and 3.15 along b, with a root mean square of 3.49. On their own k-mesh, these sums have 0.28 states per eV and atom at the Fermi level.", "The resistivity times λ is 17.5 × 10⁻¹⁶ Ω m² along a, 22.5 along c and 26.9 along b, with a harmonic mean of 21.6."]}, "run_times": {"this_property": ["r²SCAN single point with band energies, 8 runs (24 atoms, 140 k-points): from 38 s (bands at 51 k-points) to 2.9 min (bands at 320 k-points) on 16 vCPUs (Intel Xeon), summing to 15 min.", "BoltzTraP2, band interpolation and Boltzmann transport, 4 runs (24 atoms, 10 bands): from 3 s (51 irreducible k-points) to 5 s (720 irreducible k-points) on 4 vCPUs (AMD EPYC), summing to 18 s.", "Together these used 3.9 vCPU-hours."]}}